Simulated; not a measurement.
{"formula": "RhSCl", "space_group": "P3m1", "property": "orbital make-up of the electronic states", "method": {"name": "r²SCAN+rVV10, with Löwdin's projections of the states", "program": "our DFT code", "known_error": "In our tests on 61 crystals, our DFT code and VASP agreed within 0.05 eV on a centre and 1 point on a share nine times in ten, but another choice of orbitals often changes a share by 10 to 60% of itself, and typically moves a centre by 0.1 eV, or by 0.3 for an early metal's d and 0.7 for a metal's p."}, "notes": ["Our DFT code projects the states on free atoms' orbitals, made orthogonal by Löwdin's method, and our own script averages over energy, so counts and shares are approximate.", "A shell's centre is the mean energy of the middle 80% of its filled states, over all its element's atoms, and its marks are the means around their 10% and 90% points. Its count includes its share of the bonds, so a formally empty shell has one too.", "Energies are from the valence-band top, and states are counted down to −12 eV, or −17 for S 3p and Cl 3p. A shell may have gaps between its marks, so its centre is a mean and needn't be a level. Weight in a distant band can pull a mark far out, and the centre too.", "The shares of the highest filled and the lowest empty state are means over any states that are degenerate with them. Those within 0.3 eV can differ, since a flatter band nearby can outweigh that state.", "The rest of the states lies in shells that aren't named, such as most elements' outer s, or in no orbital, as between the atoms. Most metals' empty p shells aren't projected on, so their neighbours' counts and shares take in part of that weight.", "The remaining notes are on the crystal's structure and ground state.", "In our tests on compounds of Rh, Ir, Pd, Pt or Au with oxygen or a halogen, the gap in r²SCAN+rVV10 was typically 30 to 50% narrower than HSE06's, which may itself be too wide."], "caution": "The crystal's structure or ground state is in some doubt; see the notes after the results.", "structure": {"cell": {"a": 3.384, "c": 5.791}, "sites": [["Rh", "1a", 0, 0, 0], ["S", "1b", "1/3", "2/3", 0.2054], ["Cl", "1c", "2/3", "1/3", 0.729]], "relaxed_in": "r²SCAN+rVV10", "starting_structure": "a calculated one from the Alexandria database"}, "values": {"filled_shells": {"Rh 4d": {"electrons_per_atom": 7.8, "centre_eV": -2.58, "lower_mark_eV": -5.3, "upper_mark_eV": -0.7}, "S 3p": {"electrons_per_atom": 4.2, "centre_eV": -3.75, "lower_mark_eV": -5.8, "upper_mark_eV": -0.9}, "Cl 3p": {"electrons_per_atom": 5.4, "centre_eV": -3.85, "lower_mark_eV": -5.7, "upper_mark_eV": -1.1}}, "shares_within_0.3_eV_of_the_valence_band_top_percent": {"Rh 4d": 47, "S 3p": 35, "Cl 3p": 14, "the rest": 4}, "shares_within_0.3_eV_of_the_conduction_band_bottom_percent": {"Rh 4d": 51, "S 3p": 33, "Cl 3p": 8, "the rest": 8}, "shares_of_the_highest_filled_state_percent": {"Rh 4d": 48, "S 3p": 32, "Cl 3p": 17, "the rest": 4}, "shares_of_the_lowest_empty_state_percent": {"Rh 4d": 54, "S 3p": 33, "Cl 3p": 6, "the rest": 7}}, "ground_state": {"method": "r²SCAN+rVV10", "program": "our DFT code", "energy_above_hull_meV_per_atom": 11, "magnetic_order": "none"}, "notes_on_the_results": {"notes": ["The remaining notes are on the crystal's structure and ground state.", "The crystal lies 11 meV per atom above another structure of this formula, one from our own calculations in space group R-3m."]}, "run_times": {"this_property": ["Our DFT code, r²SCAN+rVV10 single point with density of states (3 atoms, 405 k-points, 3,610-point k-mesh for the density of states): 18 s on 4 vCPUs (Intel Xeon)."]}}